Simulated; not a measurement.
{"series": "Ions by the loss of NH2 from Rh(NH2)X2, in the gas", "what_changes": "the ligand X", "about": "These values are gathered from the members' own records, and the series may have further members that aren't given here. A pair of members is compared in the methods that have both. The methods disagree on it if two put it in opposite orders, each by more than any stated margin, and it's otherwise too close to tell if one is within that margin. Signs are counted likewise. A percentage is null where the mean size is within the margin. Agreement between methods doesn't show that they're right.", "quantities": [{"quantity": "the threshold at 0 K of dissociative attachment, with the electron on what is lost, in eV", "methods_and_checks": ["A threshold is the least energy that an electron has to bring for the parts at rest, with no barrier or resonance calculated, and a negative one means that the step gives out energy. Single points in PySCF, in a triple-zeta basis with diffuse functions (quadruple zeta for CCSD(T)), on ωB97X-D3(BJ) structures, with a shared spin–orbit shift and, unless the value is vertical, zero-point energy. A member may never have been made. Each ion has the lowest form that any start reached. Other isomers weren't searched for, and may lie lower. Thresholds of attachment aren't checked against measurements."], "members": [{"member": "e⁻ + RhF2(NH2) → RhF2 + NH2⁻ (X = F)", "note": "The methods disagree on the spin of RhF2(NH2): the singlet is lower in B2GP-PLYP-D3(BJ), by up to 0.12 eV. The relaxed RhF2(NH2) is taken as the triplet in every method.", "ωB97M-V": 1.12, "PBE0-D3(BJ)": 1.34, "r²SCAN-D4": 1.66, "B2GP-PLYP-D3(BJ)": 1.2, "CCSD(T)": 1.17}, {"member": "e⁻ + RhCl2(NH2) → RhCl2 + NH2⁻ (X = Cl)", "note": "The methods disagree on the spin of RhCl2(NH2): the triplet is lower in ωB97M-V, by up to 0.02 eV. The relaxed RhCl2(NH2) is taken as the singlet in every method.", "ωB97M-V": 1.29, "PBE0-D3(BJ)": 1.55, "r²SCAN-D4": 1.78, "B2GP-PLYP-D3(BJ)": 1.83, "CCSD(T)": 1.6}, {"member": "e⁻ + Rh(NH2)(OAc)2 → Rh(OAc)2 + NH2⁻ (X = OAc, acetato)", "ωB97M-V": 1.06, "PBE0-D3(BJ)": 1.27, "r²SCAN-D4": 1.54, "B2GP-PLYP-D3(BJ)": 1.34}], "agreement": {"margin": 0.05, "all methods": {"on_each_member's_sign": {"agree": 3, "disagree": 0}, "on_each_pair's_order": {"agree": 2, "disagree": 1}}, "PBE0-D3(BJ) against ωB97M-V": {"on_each_member's_sign": {"agree": 3, "disagree": 0}, "on_each_pair's_order": {"agree": 3, "disagree": 0}, "mean_difference": 0.23, "mean_absolute_difference_as_percent_of_the_mean_size": 19.9, "mean_absolute_difference_in_changes_between_members_as_percent_of_their_mean_size": 21.7}, "r²SCAN-D4 against ωB97M-V": {"on_each_member's_sign": {"agree": 3, "disagree": 0}, "on_each_pair's_order": {"agree": 3, "disagree": 0}, "mean_difference": 0.503, "mean_absolute_difference_as_percent_of_the_mean_size": 43.5, "mean_absolute_difference_in_changes_between_members_as_percent_of_their_mean_size": 26.1}, "B2GP-PLYP-D3(BJ) against ωB97M-V": {"on_each_member's_sign": {"agree": 3, "disagree": 0}, "on_each_pair's_order": {"agree": 2, "disagree": 1}, "mean_difference": 0.3, "mean_absolute_difference_as_percent_of_the_mean_size": 25.9, "mean_absolute_difference_in_changes_between_members_as_percent_of_their_mean_size": 200.0}, "CCSD(T) against ωB97M-V": {"on_each_member's_sign": {"agree": 2, "disagree": 0}, "on_each_pair's_order": {"agree": 1, "disagree": 0}, "mean_difference": 0.18, "mean_absolute_difference_as_percent_of_the_mean_size": 14.9, "mean_absolute_difference_in_changes_between_members_as_percent_of_their_mean_size": 152.9}}}, {"quantity": "the threshold at 0 K of dissociative ionisation, in eV", "methods_and_checks": ["A threshold is the least energy that an electron has to bring for the parts at rest, with no barrier or resonance calculated, and a negative one means that the step gives out energy. Single points in PySCF, in a triple-zeta basis with diffuse functions (quadruple zeta for CCSD(T)), on ωB97X-D3(BJ) structures, with a shared spin–orbit shift and, unless the value is vertical, zero-point energy. A member may never have been made. Each ion has the lowest form that any start reached. Other isomers weren't searched for, and may lie lower. The check that follows covers only the members that are marked as within it. On 16 measured thresholds of dissociative ionisation (of halomethanes, three hydrides and three carbonyls), ωB97M-V is off by a mean of 0.25 eV (2.1%), which passes the limit of 3% that was set beforehand, as do its trends."], "members": [{"member": "e⁻ + RhF2(NH2) → RhF2⁺ + NH2 + 2 e⁻ (X = F)", "note": "The methods disagree on the spin of RhF2(NH2): the singlet is lower in B2GP-PLYP-D3(BJ), by up to 0.12 eV. The relaxed RhF2(NH2) is taken as the triplet in every method.", "ωB97M-V": 12.57, "PBE0-D3(BJ)": 12.57, "r²SCAN-D4": 12.69, "B2GP-PLYP-D3(BJ)": 12.61, "CCSD(T)": 12.72}, {"member": "e⁻ + RhCl2(NH2) → RhCl2⁺ + NH2 + 2 e⁻ (X = Cl)", "note": "The methods disagree on the spin of RhCl2(NH2): the triplet is lower in ωB97M-V, by up to 0.02 eV. The relaxed RhCl2(NH2) is taken as the singlet in every method. The methods disagree on the spin of RhCl2⁺: the triplet is lower in ωB97M-V, by up to 0.05 eV. The relaxed RhCl2⁺ is taken as the quintet in every method.", "ωB97M-V": 12.3, "PBE0-D3(BJ)": 12.08, "r²SCAN-D4": 11.99, "B2GP-PLYP-D3(BJ)": 12.38, "CCSD(T)": 12.44}, {"member": "e⁻ + Rh(NH2)(OAc)2 → Rh(OAc)2⁺ + NH2 + 2 e⁻ (X = OAc, acetato)", "note": "The methods disagree on the spin of Rh(OAc)2⁺: the triplet is lower in PBE0-D3(BJ) and r²SCAN-D4, by up to 0.13 eV. The relaxed Rh(OAc)2⁺ is taken as the singlet in every method.", "ωB97M-V": 10.4, "PBE0-D3(BJ)": 10.34, "r²SCAN-D4": 10.36, "B2GP-PLYP-D3(BJ)": 10.51}], "agreement": {"margin": 0.05, "all methods": {"on_each_member's_sign": {"agree": 3, "disagree": 0}, "on_each_pair's_order": {"agree": 3, "disagree": 0}}, "PBE0-D3(BJ) against ωB97M-V": {"on_each_member's_sign": {"agree": 3, "disagree": 0}, "on_each_pair's_order": {"agree": 3, "disagree": 0}, "mean_difference": -0.0933, "mean_absolute_difference_as_percent_of_the_mean_size": 0.8, "mean_absolute_difference_in_changes_between_members_as_percent_of_their_mean_size": 10.1}, "r²SCAN-D4 against ωB97M-V": {"on_each_member's_sign": {"agree": 3, "disagree": 0}, "on_each_pair's_order": {"agree": 3, "disagree": 0}, "mean_difference": -0.0767, "mean_absolute_difference_as_percent_of_the_mean_size": 1.3, "mean_absolute_difference_in_changes_between_members_as_percent_of_their_mean_size": 19.8}, "B2GP-PLYP-D3(BJ) against ωB97M-V": {"on_each_member's_sign": {"agree": 3, "disagree": 0}, "on_each_pair's_order": {"agree": 3, "disagree": 0}, "mean_difference": 0.0767, "mean_absolute_difference_as_percent_of_the_mean_size": 0.7, "mean_absolute_difference_in_changes_between_members_as_percent_of_their_mean_size": 3.2}, "CCSD(T) against ωB97M-V": {"on_each_member's_sign": {"agree": 2, "disagree": 0}, "on_each_pair's_order": {"agree": 1, "disagree": 0}, "mean_difference": 0.145, "mean_absolute_difference_as_percent_of_the_mean_size": 1.2, "mean_absolute_difference_in_changes_between_members_as_percent_of_their_mean_size": 3.7}}}, {"quantity": "the threshold at 0 K of dissociative attachment, with the electron on what remains, in eV", "methods_and_checks": ["A threshold is the least energy that an electron has to bring for the parts at rest, with no barrier or resonance calculated, and a negative one means that the step gives out energy. Single points in PySCF, in a triple-zeta basis with diffuse functions (quadruple zeta for CCSD(T)), on ωB97X-D3(BJ) structures, with a shared spin–orbit shift and, unless the value is vertical, zero-point energy. A member may never have been made. Each ion has the lowest form that any start reached. Other isomers weren't searched for, and may lie lower. Thresholds of attachment aren't checked against measurements."], "members": [{"member": "e⁻ + RhF2(NH2) → RhF2⁻ + NH2 (X = F)", "note": "The methods disagree on the spin of RhF2(NH2): the singlet is lower in B2GP-PLYP-D3(BJ), by up to 0.12 eV. The relaxed RhF2(NH2) is taken as the triplet in every method.", "ωB97M-V": -0.72, "PBE0-D3(BJ)": -0.54, "r²SCAN-D4": -0.36, "B2GP-PLYP-D3(BJ)": -0.79, "CCSD(T)": -0.77}, {"member": "e⁻ + RhCl2(NH2) → RhCl2⁻ + NH2 (X = Cl)", "note": "The methods disagree on the spin of RhCl2(NH2): the triplet is lower in ωB97M-V, by up to 0.02 eV. The relaxed RhCl2(NH2) is taken as the singlet in every method. ωB97M-V is 0.36 eV from CCSD(T) for this value, so the main value is unsure. Its own record has more doubts.", "ωB97M-V": -1.42, "PBE0-D3(BJ)": -1.09, "r²SCAN-D4": -0.87, "B2GP-PLYP-D3(BJ)": -0.99, "CCSD(T)": -1.06}, {"member": "e⁻ + Rh(NH2)(OAc)2 → Rh(OAc)2⁻ + NH2 (X = OAc, acetato)", "ωB97M-V": 0.04, "PBE0-D3(BJ)": 0.31, "r²SCAN-D4": 0.58, "B2GP-PLYP-D3(BJ)": 0.25}], "agreement": {"margin": 0.05, "all methods": {"on_each_member's_sign": {"agree": 2, "disagree": 0, "too_close_to_tell": 1}, "on_each_pair's_order": {"agree": 3, "disagree": 0}}, "PBE0-D3(BJ) against ωB97M-V": {"on_each_member's_sign": {"agree": 2, "disagree": 0, "too_close_to_tell": 1}, "on_each_pair's_order": {"agree": 3, "disagree": 0}, "mean_difference": 0.26, "mean_absolute_difference_as_percent_of_the_mean_size": 35.8, "mean_absolute_difference_in_changes_between_members_as_percent_of_their_mean_size": 10.3}, "r²SCAN-D4 against ωB97M-V": {"on_each_member's_sign": {"agree": 2, "disagree": 0, "too_close_to_tell": 1}, "on_each_pair's_order": {"agree": 3, "disagree": 0}, "mean_difference": 0.483, "mean_absolute_difference_as_percent_of_the_mean_size": 66.5, "mean_absolute_difference_in_changes_between_members_as_percent_of_their_mean_size": 13.0}, "B2GP-PLYP-D3(BJ) against ωB97M-V": {"on_each_member's_sign": {"agree": 2, "disagree": 0, "too_close_to_tell": 1}, "on_each_pair's_order": {"agree": 3, "disagree": 0}, "mean_difference": 0.19, "mean_absolute_difference_as_percent_of_the_mean_size": 32.6, "mean_absolute_difference_in_changes_between_members_as_percent_of_their_mean_size": 34.2}, "CCSD(T) against ωB97M-V": {"on_each_member's_sign": {"agree": 2, "disagree": 0}, "on_each_pair's_order": {"agree": 1, "disagree": 0}, "mean_difference": 0.155, "mean_absolute_difference_as_percent_of_the_mean_size": 19.2, "mean_absolute_difference_in_changes_between_members_as_percent_of_their_mean_size": 58.6}}}]}